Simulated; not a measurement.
{"formula": "Ca6Se5S", "space_group": "C2/m", "property": "effective masses", "method": {"name": "r²SCAN+rVV10 without spin–orbit coupling or phonons, as the bare bands' conductivity masses, averaged over each edge's carriers at 300 K", "program": "The DFT code and BoltzTraP2 26.3.1", "known_error": "In our tests against HSE06 with spin–orbit coupling, r²SCAN's mean masses were 8% off for the electrons of 12 semiconductors and 13% off for the holes of nine, which were mostly too light."}, "notes": ["A carrier's mass is the harmonic mean over directions.", "The distance to the next band is the least at one k-point, among the states within 0.1 eV of the edge.", "Coordinates of k are in the reciprocal axes of the conventional cell.", "The remaining notes are on the crystal's structure and ground state.", "The gap in r²SCAN+rVV10 is typically 20 to 30% too narrow, by our tests."], "values": {"electron_mass_mₑ": 0.4, "electron_density_of_states_mass_mₑ": 1.0, "effective_density_of_conduction_states_at_300_K_per_cm3": 2.6e+19, "conduction_bottom_at": "zone-boundary point k = (0.5, 0.5, −0.5)", "distance_to_the_next_conduction_band_eV": 0.62, "hole_mass_mₑ": 0.77, "hole_masses_by_direction_mₑ": {"at 10° from [10−1]": 0.78, "across that direction": 0.77}, "hole_density_of_states_mass_mₑ": 1.4, "effective_density_of_valence_states_at_300_K_per_cm3": 4.1e+19, "valence_top_at": "Γ", "distance_to_the_next_valence_band_eV": 0.0}, "structure": {"cell": {"a": 7.19, "b": 12.452, "c": 7.188, "beta": 109.48}, "sites": [["Ca", "4i", 0.2551, 0, 0.7468], ["Ca", "8j", 0.246, 0.3364, 0.7471], ["Se", "2a", 0, 0, 0], ["Se", "4g", 0, 0.3324, 0], ["Se", "4h", 0, 0.1667, 0.5], ["S", "2d", 0, 0.5, 0.5]], "relaxed_in": "r²SCAN+rVV10", "starting_structure": "a calculated one from the Alexandria database"}, "ground_state": {"method": "r²SCAN+rVV10", "program": "dft", "energy_above_hull_meV_per_atom": 5, "magnetic_order": "none"}, "notes_on_the_results": {"notes": ["Two bands meet at the valence top."]}, "run_times": {"this_property": ["r²SCAN+rVV10 single point with band energies, 6 runs (12 atoms, 36 k-points): from 12 s (bands at 63 k-points) to 32 s (bands at 284 k-points) on 16 vCPUs (AMD EPYC), summing to 2.0 min.", "BoltzTraP2, band interpolation and Boltzmann transport (12 atoms, 5 bands, 707 irreducible k-points): 28 s on 4 vCPUs (Intel Xeon).", "Together these used 35 vCPU-minutes."]}}